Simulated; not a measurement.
{"formula": "KGdTe2", "space_group": "R-3m", "property": "phonon spectrum", "method": {"name": "harmonic phonons by finite displacements in r²SCAN+rVV10", "program": "The DFT code for the forces and phonopy 4.13 for the dynamical matrices, with our own scripts for the force constants, their interpolation and the sums", "known_error": "In our tests of r²SCAN on magnetic insulators, mostly with a U, the highest optical frequency at Γ, without any longitudinal shift, was typically 1% from the measured one and at worst 35% (17 crystals), and the entropy, which lacks the spins' part, up to 22% too low (4). Those tests had phonopy's usual interpolation, and not this one, which hasn't been tested against measurement. It's least sure for the softest sound waves, which it can make too stiff or too soft, and so for the displacements, above all in layers, chains or molecules."}, "notes": ["The force constants are from frozen waves at 6 distinct wavevectors, on a superlattice that is at least 9 Å across.", "Its magnetic state has less symmetry than its space group, as has any distortion that comes with it, which can split modes, and where it makes two kinds of one named point, the softer is listed.", "The LO–TO splitting is from Born charges and ε∞ found by perturbation theory with PBEsol, on the crystal as relaxed in PBEsol, so the longitudinal modes and the highest frequency are less sure than the rest.", "The optical frequencies at Γ are without the shift of the longitudinal modes.", "On a superlattice under 10 Å across the displacements may be off by 5% or more, since it has few of the long waves on which they rest.", "The sums over the modes are given whether or not the crystal survives to each temperature, and leave out anharmonicity, thermal expansion and the spins' part.", "An instability between the calculated wavevectors could be missed, as could a weak one to a uniform strain.", "The Debye temperature is that of a Debye spectrum with the same mean frequency, and can lie far from the usual one, which rests on the sound waves.", "Wavevectors q are in the reciprocal axes of the conventional cell.", "The values leave out spin–orbit coupling.", "The remaining notes are on the crystal's structure and ground state.", "The gap in r²SCAN+rVV10 is typically 20 to 30% too narrow, by our tests.", "With spin–orbit coupling a gap in r²SCAN+rVV10 is usually too narrow, so it needn't be nearer the real one than the gap without.", "r²SCAN+rVV10 can choose the wrong magnetic order, or give one to a crystal that really has none."], "values": {"has_imaginary_modes": false, "highest_frequency_cm-1": 168, "optical_frequencies_at_gamma_cm-1": [93, 93, 94, 94, 115, 115, 118, 135, 150], "highest_longitudinal_frequency_at_gamma_cm-1": 168, "frequencies_at_zone_boundary_cm-1": {"q = (0, 0, 3/2)": [30, 30, 45, 74, 74, 98, 107, 107, 114, 114, 160, 166], "q = (0, 1/2, 1)": [48, 49, 71, 93, 93, 98, 103, 117, 120, 133, 135, 145], "q = (1/2, 0, 1/2)": [57, 57, 77, 81, 92, 100, 108, 116, 117, 131, 139, 141]}, "dispersion_cm-1": {"(ζ, 0, 0)": {"ζ = 0": [0, 0, 0, 93, 94, 94, 95, 115, 118, 135, 150, 155], "ζ = 3/8*": [54, 55, 75, 76, 95, 104, 108, 112, 116, 132, 134, 147], "ζ = 3/4*": [36, 44, 62, 89, 92, 99, 108, 120, 123, 132, 135, 142], "ζ = 9/8*": [32, 37, 46, 74, 86, 102, 107, 109, 114, 127, 150, 158], "ζ = 3/2": [48, 49, 71, 93, 93, 98, 103, 117, 120, 133, 135, 145]}, "(ζ, ζ, 0)": {"ζ = 0": [0, 0, 0, 93, 94, 94, 95, 115, 118, 135, 150, 155], "ζ = 1/6*": [42, 56, 71, 84, 86, 100, 107, 111, 127, 131, 134, 145], "ζ = 1/4*": [51, 67, 70, 92, 93, 99, 108, 110, 128, 129, 134, 137], "ζ = 1/3*": [55, 72, 72, 84, 96, 100, 107, 121, 123, 129, 129, 138], "ζ = 1/2": [48, 49, 71, 93, 93, 98, 103, 117, 120, 133, 135, 145]}, "(0, 0, ζ)": {"ζ = 0": [0, 0, 0, 93, 93, 94, 94, 115, 115, 118, 149, 168], "ζ = 3/8*": [11, 11, 15, 87, 87, 98, 99, 115, 115, 115, 151, 168], "ζ = 3/4*": [20, 20, 29, 81, 81, 103, 103, 108, 115, 115, 155, 167], "ζ = 9/8*": [27, 27, 40, 76, 76, 102, 105, 106, 114, 114, 159, 166], "ζ = 3/2": [30, 30, 45, 74, 74, 98, 107, 107, 114, 114, 160, 166]}}, "density_of_states": {"bin_width_cm-1": 10, "percent_of_modes": [0, 0, 1, 2, 5, 7, 4, 8, 8, 10, 11, 12, 11, 14, 5, 2, 0]}, "mean_frequency_cm-1": 100, "mean_frequency_by_element_cm-1": {"K": 115, "Gd": 95, "Te": 95}, "debye_temperature_of_the_mean_frequency_K": 191, "widest_gap_cm-1": 0, "zero_point_energy_meV_per_atom": 18.5, "vibrational_free_energy_meV_per_atom": {"50 K": 17, "100 K": 10, "200 K": -19, "298 K": -60, "600 K": -231, "1000 K": -518}, "vibrational_entropy_J_per_K_mol_atoms": {"50 K": 7.6, "100 K": 19.7, "200 K": 35.4, "298 K": 45.0, "600 K": 62.3, "1000 K": 75.0}, "isochoric_heat_capacity_J_per_K_mol_atoms": {"50 K": 13.3, "100 K": 20.8, "200 K": 23.8, "298 K": 24.4, "600 K": 24.8, "1000 K": 24.9}, "isochoric_specific_heat_at_298_K_J_per_g_K": 0.216, "mean_on_site_force_constant_N_per_m": {"K": 32, "Gd": 96, "Te": 74}, "rms_displacement_along_one_axis_at_298_K_Å": {"K": 0.136, "Gd": 0.101, "Te": 0.103}, "rms_displacement_along_one_axis_at_0_K_Å": {"K": 0.063, "Gd": 0.037, "Te": 0.04}, "rms_displacement_by_axis_at_298_K_Å": {"K": {"c": 0.127, "perpendicular to c": 0.14}, "Gd": {"c": 0.113, "perpendicular to c": 0.094}, "Te": {"c": 0.106, "perpendicular to c": 0.101}}}, "structure": {"cell": {"a": 4.501, "c": 24.287}, "sites": [["K", "3a", 0, 0, 0], ["Gd", "3b", 0, 0, 0.5], ["Te", "6c", 0, 0, 0.2378]], "relaxed_in": "r²SCAN+rVV10", "starting_structure": "a measured one from the Crystallography Open Database"}, "ground_state": {"method": "r²SCAN+rVV10", "program": "dft", "energy_above_hull_meV_per_atom": 0, "magnetic_order": "antiferromagnetic"}, "notes_on_the_results": {"notes": ["For the interpolation, each force constant, apart from the dipoles' part, which is summed by Ewald's method, is shared among its pair's periodic images, with weights that fall as the seventh power of their distance, and the shares are then adjusted to meet Born and Huang's conditions of rotational invariance and zero stress. That leaves the modes at the superlattice's own wavevectors as they were calculated.", "The zone's boundary is listed only where a wave doubles the cell. The softest mode there has 55% of its kinetic energy on Te and 45% on Gd, and moves the atoms mostly perpendicular to c. Gd moves furthest.", "The spectrum has no gap wider than 6 cm⁻¹.", "The forces are those of its calculated antiferromagnetic order at 0 K.", "The dispersion's lines are in the reciprocal axes of the conventional cell, and run from Γ up to the wave that doubles the primitive cell. A point with * is interpolated, which is least sure for the lowest branches, and can make a real mode imaginary, or an imaginary one real. At ζ = 0 the longitudinal modes have their shift for that direction. On a superlattice under 10 Å across, a low mode with * can be off by half or more, as one was in our test of HfVGe. The moments make some equivalent directions unlike. Each line is only one of those, and its indices don't say which."]}, "run_times": {"this_property": ["r²SCAN+rVV10 single point, 43 runs (spin-polarised): from 13 s (8 atoms, 96 k-points) to 34 s (16 atoms, 48 k-points) on 16 vCPUs (AMD EPYC), summing to 16 min.", "PBEsol single point, 3 runs (8 atoms, spin-polarised): from 7 s (32 k-points) to 23 s (192 k-points) on 4 vCPUs (AMD EPYC), summing to 44 s.", "PBEsol relaxation (8 atoms, 72 k-points, spin-polarised, 5 steps): 12 s on 16 vCPUs (AMD EPYC).", "PBEsol single point with band energies, 2 runs (8 atoms, 140 k-points, spin-polarised): 11 s (bands at 42 k-points) and 12 s (bands at 138 k-points) on 16 vCPUs (AMD EPYC).", "PBEsol DFPT permittivity and Born charges with their ground state (8 atoms, 80 k-points, further k-points of its own for the field's response, spin-polarised): 41 s on 16 vCPUs (AMD EPYC).", "phonopy, phonon spectrum and thermal properties from given force constants (4 atoms): 2 s on 4 vCPUs (AMD EPYC).", "phonopy, phonon spectrum and thermal properties from given force constants (4 atoms): 7 s on 1 vCPU (Intel Xeon).", "phonopy, phonon density of states from given force constants (4 atoms): 3 s on 1 vCPU (Intel Xeon).", "phonopy, phonon dispersion from given force constants (4 atoms): 1 s on 1 vCPU (Intel Xeon).", "Together these used 4.8 vCPU-hours."]}}